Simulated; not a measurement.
{"property": "formation energy and charge levels of a defect in a 2D semiconductor or insulator", "host": "monolayer MoSi₂N₄ (MoSi₂N₄ type (α₁))", "formula": "MoSi2N4", "defect": "an adatom of N", "symbol": "N_ad", "series": ["Adatoms on monolayer MoSi₂N₄, with what is put in changing", "Monolayers with N as an adatom, with the host changing"], "method": "Plane-wave PAW DFT in our DFT code, on a free-standing monolayer that repeats only in its plane, with no symmetry and no vibrations. r²SCAN+rVV10 made 116 rough relaxations in a cell of 112 sites at one k-point, from different sites, remade bonds, random moves and net spins, and from the lowest neutral shapes among 120 relaxations in the learned potential PET-MAD and in another. r²SCAN+rVV10 relaxed the lowest few at each charge in the main cell of 252 sites at Γ, and HSE06, which has no dispersion here, relaxed the lowest few of those, and each charge's shape at the next. r²SCAN+rVV10 also tried HSE06's lowest. rev-vdW-DF2 relaxed only r²SCAN+rVV10's lowest, or failing that HSE06's. Each of these three functionals has its own lattice, which is held. Forces were brought under 0.025 eV/Å. The charges from −2 to +2 were tried. The screened hybrid is a single point on HSE06's structure. It is r²SCAN with a share of exact exchange that follows the sheet's calculated screening, from 10% at short range to 100% at long range. Spin–orbit coupling is only in the values that name it, which are single points with any moment along the normal. Each listed charge's lowest state in the main cell was tested by our DFT code's search for lower electronic states. A charged cell is corrected to a lone defect by our own form of the dielectric-slab correction (after Komsa and others, Phys. Rev. X 4, 031044), with r²SCAN+rVV10's static polarisabilities and the far atoms' potentials.", "lab_check_and_known_error": "This kind missed its lab check for levels, sites and ionisation energies, and passed it for the type of doping. The levels were measured by tunnelling in Mo and W dichalcogenides on substrates, while these sheets are free, and are themselves uncertain by 0.1 to 0.35 eV. With spin–orbit shifts added, HSE06's one-electron levels missed 21 measured depths by 0.30 eV on average (14% of the gap, against a mark of 10%), mostly by being shallower, and ordered 87% of clearly different pairs rightly. Its charge transition levels missed 12 by 0.29 eV (15%), the screened hybrid's by 0.27 (14%), and both ordered only 55% rightly. HSE06 had the measured type of doping in 24 of 26 cases, and the site, shape or spin in 10 of 14, some of them measured on thicker crystals, and two hosts' ionisation energies missed by 3% on average. Before doubtful measurements were set aside those were 25 of 29, 10 of 15 and, for three hosts, 6%. No formation energy was checked against a measurement. In r²SCAN+rVV10, and mostly in Mo and W dichalcogenides, a cell about twice as large moved formation energies and levels by 0.02 eV on average (under 1% of the mean energy or gap), though a shallow carrier's can move by 0.2. In that functional VASP repeated 49 formation energies to 0.02 eV on average (0.7% of their mean size), and 99 levels to under 0.01 eV (0.3% of the gap). In 59 cases from across this kind, a search with three times the starts found an HSE06 state that was over 0.1 eV lower (4% of a typical gap) at 10 of 195 charges, by up to 0.85 eV, though at none in a Mo or W dichalcogenide.", "definitions": "A defect counts as named while its guests stay near their sites and no other atom leaves its own by most of a bond. Other defects of the same atoms, such as swaps, weren't searched in full. Charge transition levels are thermodynamic, between the lowest shapes and spins found at each charge, and include the weakly screened energy of charging a sheet in vacuum. Of the band gaps, only the screened hybrid's and G₀W₀'s have that energy too, so a level just beyond another method's edge (a negative depth) can be inside a free sheet's gap. The screened hybrid's depths can be a few tenths of an eV too large, as its gap is mostly wider than G₀W₀'s and lacks spin–orbit coupling. A substrate or a dielectric would narrow the gap, and make donors and acceptors shallower. A carrier spreads over the cell if its mean weight on the outer half of the atoms is over 60% of that on all. A charge that is only such a carrier isn't counted, and a method that doesn't hold a charge has no value for its levels. A defect that is positive at mid-gap acts as a donor, and one that is negative as an acceptor, while a neutral one may still be a deep trap. There two charges are given where a level lies within 0.1 eV, and a neutral defect's spread carrier counts as given up. The screening length is 2π times the in-plane polarisability. One-electron levels are Kohn–Sham eigenvalues above that method's valence band, aligned by the far atoms with no charge correction. They're among the ten bands on either side of the last filled one, less those that spread over the cell. Without spin or spin–orbit coupling each holds two electrons. HSE06's solid reservoirs have r²SCAN+rVV10's cells, which are scaled to its own minimum unless they hold layers, chains or molecules. In a limit that is rich in one of the host's elements, the monolayer sets the other's, and no further compound is considered. A method in which the monolayer is unstable against its elements has no such limits. Heights count from the bent sheet, and nearest atoms are in Å from the defect's middle, with z along the normal. Moments are Hirshfeld's. A small v is a vacancy.", "notes": ["At the charge +2, HSE06 didn't hold a further hole at the defect.", "In HSE06 the level to the charge -2 lies well inside the conduction band, and isn't listed."], "host_values": {"lattice_constants_Å": {"HSE06": [2.883], "r²SCAN+rVV10": [2.89], "rev-vdW-DF2": [2.903]}, "bonds_in_HSE06_Å": {"Si–N": [1.73, 1.74], "Mo–N": [2.07]}, "band_gap_eV": {"HSE06": 2.28, "screened hybrid": 2.85, "r²SCAN+rVV10": 1.9, "rev-vdW-DF2": 1.77, "r²SCAN+rVV10 with spin–orbit coupling": 1.9, "G₀W₀ from r²SCAN, on HSE06's structure": 2.65}, "valence_band_from_the_vacuum_eV": {"HSE06": -5.79, "screened hybrid": -6.03, "r²SCAN+rVV10": -5.47, "rev-vdW-DF2": -5.58, "r²SCAN+rVV10 with spin–orbit coupling": -5.47}, "static_screening_length_in_r²SCAN+rVV10_Å": 49.4, "formation_energy_eV_per_formula_unit": {"HSE06": -7.01, "r²SCAN+rVV10": -7.9, "rev-vdW-DF2": -7.17}}, "formation_energy_when_neutral_eV": {"from N₂ gas": {"HSE06": 4.92, "r²SCAN+rVV10": 4.68, "rev-vdW-DF2": 4.7}}, "energy_released_as_the_free_neutral_atom_joins_the_sheet_eV": {"HSE06": -0.01, "r²SCAN+rVV10": 0.11, "rev-vdW-DF2": 0.46}, "charge_with_the_Fermi_level_at_mid_gap": {"HSE06": "0 or -1", "screened hybrid": "0 or -1", "r²SCAN+rVV10": "-1", "rev-vdW-DF2": "0 or -1"}, "charges_stable_within_the_gap": {"HSE06": [1, 0, -1], "screened hybrid": [1, 0, -1]}, "charge_transition_levels": [{"transition": "(+1/0)", "from_the_vacuum_eV": {"HSE06": -5.62, "screened hybrid": -5.61, "r²SCAN+rVV10": -5.66, "rev-vdW-DF2": -5.9, "r²SCAN+rVV10 with spin–orbit coupling": -5.66}, "above_the_valence_band_eV": {"HSE06": 0.18, "screened hybrid": 0.42, "r²SCAN+rVV10": -0.18, "rev-vdW-DF2": -0.32, "r²SCAN+rVV10 with spin–orbit coupling": -0.18}, "below_the_conduction_band_eV": {"HSE06": 2.11, "screened hybrid": 2.43, "r²SCAN+rVV10": 2.09, "rev-vdW-DF2": 2.09, "r²SCAN+rVV10 with spin–orbit coupling": 2.09}}, {"transition": "(0/-1)", "from_the_vacuum_eV": {"HSE06": -4.61, "screened hybrid": -4.7, "r²SCAN+rVV10": -4.63, "rev-vdW-DF2": -4.66, "r²SCAN+rVV10 with spin–orbit coupling": -4.63}, "above_the_valence_band_eV": {"HSE06": 1.19, "screened hybrid": 1.33, "r²SCAN+rVV10": 0.85, "rev-vdW-DF2": 0.92, "r²SCAN+rVV10 with spin–orbit coupling": 0.85}, "below_the_conduction_band_eV": {"HSE06": 1.1, "screened hybrid": 1.52, "r²SCAN+rVV10": 1.06, "rev-vdW-DF2": 0.84, "r²SCAN+rVV10 with spin–orbit coupling": 1.06}}], "agreement_of_the_methods": "HSE06, r²SCAN+rVV10 and rev-vdW-DF2 agree on the sign of the formation energy from the elements, and span 0.24 eV, or 5% of the largest. HSE06, screened hybrid, r²SCAN+rVV10 and rev-vdW-DF2 agree on its charge at mid-gap, though a level lies close to there. From the vacuum, the 4 functionals' (+1/0) levels span 0.29 eV, or 13% of HSE06's gap. From the vacuum, the 4 functionals' (0/-1) levels span 0.09 eV, or 4% of HSE06's gap.", "states": [{"charge": 1, "method": "HSE06", "net_spin_μB": 2, "structure": "One N lies 1.48 Å beyond the sheet's outer plane of atoms, in line with a site of N along the normal, with 1 N at 1.38 Å.", "largest_moments_μB": ["N 1.57", "N 0.19", "Si 0.05", "Si 0.05"], "Bader_charges_e": ["N +0.02"], "one_electron_levels_in_the_gap_eV": {"HSE06": ["1.61 (×2): down, empty, 88% on N, 10% on Si"], "r²SCAN+rVV10 with spin–orbit coupling": ["0.80 (×2): empty"]}, "charge_correction_eV": 1.1, "nearest_atoms": ["N 0.00 0.00 4.93", "N 0.00 0.00 3.56", "Si 1.53 0.88 2.92", "Si -1.53 0.88 2.92", "Si 0.00 -1.77 2.92"]}, {"charge": 0, "method": "HSE06", "net_spin_μB": 1, "structure": "One N lies 1.21 Å beyond the sheet's outer plane of atoms, with 1 N at 1.49 Å and 1 Si at 1.83 Å.", "largest_moments_μB": ["N 0.79", "N 0.06"], "Bader_charges_e": ["N -0.62"], "one_electron_levels_in_the_gap_eV": {"HSE06": [], "r²SCAN+rVV10 with spin–orbit coupling": ["1.48: empty"]}, "nearest_atoms": ["N 0.00 0.00 4.69", "N 0.68 -0.40 3.43", "Si -0.89 0.51 3.17", "N -0.86 2.22 3.46", "N -2.36 -0.37 3.46", "Si 2.12 0.50 2.94", "Si 0.62 -2.10 2.94", "N 2.04 2.15 3.46"], "next_states_found": [{"higher_by_eV": {"HSE06": 0.25}, "net_spin_μB": 1, "structure": "One N lies 0.28 Å beyond the sheet's outer plane of atoms, with 1 N at 1.32 Å and 2 Si at 1.68 and 1.82 Å. Of the host's atoms, these have drawn apart: N–Si from 1.74 to 2.70 Å."}, {"higher_by_eV": {"HSE06": 0.4}, "net_spin_μB": 3, "structure": "One N lies 2.34 Å beyond the sheet's outer plane of atoms, in line with a site of Si along the normal, with 1 Si at 1.78 Å. One Si lies 1.05 Å outwards from a site of Si, with 4 N at 1.75 (×3) and 1.78 Å. From it, that site's other neighbours are 1 N at 2.91 Å."}]}, {"charge": -1, "method": "HSE06", "net_spin_μB": 2, "structure": "One N lies 2.29 Å beyond the sheet's outer plane of atoms, in line with a site of Si along the normal, with 1 Si at 1.79 Å. One Si lies 0.99 Å outwards from a site of Si, with 4 N at 1.74 (×3) and 1.79 Å. From it, that site's other neighbours are 1 N at 2.79 Å.", "largest_moments_μB": ["N 1.73", "Si 0.14"], "Bader_charges_e": ["N -0.83", "Si +3.16"], "one_electron_levels_in_the_gap_eV": {"HSE06": ["0.28: up, filled, 52% on Mo, 43% on N, 6% on Si", "0.28: down, filled, 52% on Mo, 43% on N, 6% on Si"], "r²SCAN+rVV10 with spin–orbit coupling": ["0.28 (×2): filled", "1.48 (×2): empty"]}, "charge_correction_eV": 1.21, "nearest_atoms": ["N 0.00 0.00 5.75", "Si 0.00 0.00 3.96", "N 1.47 -0.85 3.54", "N -1.47 -0.85 3.54", "N 0.00 1.69 3.54", "N 0.00 0.00 1.17", "Si -1.43 2.48 2.96", "Si 1.43 -2.48 2.96", "Si 1.43 2.48 2.96", "Si 2.86 0.00 2.96", "Si -1.43 -2.48 2.96", "Si -2.86 0.00 2.96"], "next_states_found": [{"higher_by_eV": {"HSE06": 0.22}, "net_spin_μB": 0, "structure": "One N lies 0.43 Å outwards and 0.74 Å sideways from a site of N, with 1 N at 1.44 Å and 2 Si at 1.64 and 1.78 Å. From it, that site's other neighbours are 1 Si at 2.72 Å. One N lies 0.43 Å outwards and 0.74 Å sideways from a site of N, with 1 N at 1.44 Å and 2 Si at 1.64 and 1.78 Å."}, {"higher_by_eV": {"HSE06": 0.37}, "net_spin_μB": 0, "structure": "One N lies 0.85 Å beyond the sheet's outer plane of atoms, with 1 N at 1.53 Å and 2 Si at 1.79 Å."}]}], "lowest_neutral_shapes_of_the_search": [{"method": "r²SCAN+rVV10, roughly, in the small cell", "above_the_lowest_eV": 0.0, "net_spin_μB": 1, "structure": "One N lies 1.24 Å beyond the sheet's outer plane of atoms, with 1 N at 1.51 Å and 1 Si at 1.84 Å."}, {"method": "r²SCAN+rVV10, roughly, in the small cell", "above_the_lowest_eV": 0.27, "net_spin_μB": 3, "structure": "One N lies 2.34 Å beyond the sheet's outer plane of atoms, in line with a site of Si along the normal, with 1 Si at 1.77 Å. One Si lies 1.05 Å outwards from a site of Si, with 4 N at 1.75 (×3) and 1.77 Å. From it, that site's other neighbours are 1 N at 2.90 Å."}, {"method": "r²SCAN+rVV10, roughly, in the small cell", "above_the_lowest_eV": 0.48, "net_spin_μB": 1, "structure": "One N lies 0.31 Å beyond the sheet's outer plane of atoms, with 1 N at 1.33 Å and 2 Si at 1.68 and 1.82 Å. Of the host's atoms, these have drawn apart: N–Si from 1.74 to 2.69 Å."}, {"method": "r²SCAN+rVV10, roughly, in the small cell", "above_the_lowest_eV": 0.93, "net_spin_μB": 1, "structure": "One Si lies 1.01 Å outwards from a site of Si, with 4 N at 1.67, 1.74 (×2) and 1.81 Å. From it, that site's other neighbours are 1 N at 2.86 Å. One N lies 2.11 Å outwards and 1.26 Å sideways from a site of Si, with 1 Si at 1.67 Å and 1 N at 1.68 Å."}], "run_times": ["r²SCAN+rVV10 single point in our DFT code (112 atoms): 21 s on 4 vCPUs (AMD EPYC).", "r²SCAN+rVV10 rough relaxations of the search, up to eight in turn, in our DFT code, 22 runs (113 atoms): 319 to 8,008 s each on 4 vCPUs (AMD EPYC, Intel Xeon).", "relaxations with a learned potential, and not DFT (113 atoms): 12 s on one shared H100.", "relaxations with the learned potential PET-MAD, and not DFT (113 atoms): 453 s on 16 vCPUs (AMD EPYC).", "r²SCAN+rVV10 single point in our DFT code, 6 runs (252 to 253 atoms): 46 to 537 s each on 16 vCPUs (AMD EPYC, Intel Xeon).", "r²SCAN+rVV10 relaxation in our DFT code, 12 runs (253 atoms): 120 to 727 s each on 16 vCPUs (AMD EPYC, AMD EPYC 9755, Intel Xeon).", "HSE06 single point in our DFT code (252 atoms): 15 s on one H200.", "HSE06 relaxation in our DFT code, 15 runs (253 atoms): 15 to 64 s each on one H100.", "HSE06 search for a lower electronic state in our DFT code, 5 runs (253 atoms): 48 to 96 s each on one H100.", "r²SCAN+rVV10 search for a lower electronic state in our DFT code, 5 runs (253 atoms): 307 to 568 s each on 16 vCPUs (AMD EPYC, Intel Xeon, Intel Xeon 6975P-C).", "screened hybrid single point in our DFT code (252 atoms): 31 s on one H200.", "screened hybrid single point with a search for a lower electronic state in our DFT code, 4 runs (253 atoms): 114 to 174 s each on one H100.", "rev-vdW-DF2 single point in our DFT code (252 atoms): 52 s on 16 vCPUs (AMD EPYC).", "rev-vdW-DF2 relaxation with a search for a lower electronic state in our DFT code, 4 runs (253 atoms): 252 to 425 s each on 16 vCPUs (AMD EPYC, Intel Xeon).", "r²SCAN+rVV10 spin–orbit single point in our DFT code (252 atoms): 25 s on one H200.", "r²SCAN+rVV10 spin–orbit single point with a search for a lower electronic state in our DFT code, 4 runs (253 atoms): 41 to 62 s each on one H100."]}